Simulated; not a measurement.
{"defect": "a vacancy of O", "passivant": "NH", "place": "1.2 Å into the amorphous HfO₂ from interface 1, amorphous HfO₂ under amorphous SiO₂", "stack": "amorphous HfO₂ on amorphous SiO₂", "series": ["the passivants of one O vacancy (at O222, a vacancy of O) in a stack of amorphous HfO₂ on amorphous SiO₂, by the passivant"], "model": "The clean cell has 225 atoms and is 11.0 × 11.0 Å in the plane. It repeats 12 Å of amorphous HfO₂ and 12 Å of amorphous SiO₂, with no vacuum. The periodic stack has 12 Å of amorphous HfO₂ and 12 Å of amorphous SiO₂, with two abrupt interfaces and no hydrogen. Both glasses were melted and quenched together, with walls to keep their cations from mixing, on the learned potential NEP89, and then annealed on the learned potential PET-MAD, while a restraint kept the layers from polarising along the normal. This one was chosen from 12 that r²SCAN relaxed, by their energies, gaps, built-in fields and odd coordinations. r²SCAN aged it by keeping whichever of 441 local disturbances lowered it, and relaxed its atoms and its period at a fixed area. It is one model of many possible local structures.", "method": "Plane-wave PAW DFT in our DFT code, with waves that fade out about a cutoff of 510 eV and end at 561, the one k-point (¼, ¼, ¼) and 0.01 eV of Gaussian smearing. The meta-GGA r²SCAN and the screened hybrid HSE06 each relaxed all the atoms, at a fixed lattice. The learned potential PET-MAD, which knows no charge, relaxed 34 starts of the bare defect and 84 with the passivant, and proposed their forms. Rough neutral single points, and then the relaxed states' orbitals, suggested which charges could be stable with the Fermi level between about -0.8 and 6.7 eV on HSE06's scale below. No charge past ±4 was tried, nor past ±2 in a cell that differs from the clean one only by an O atom or an added H. This case is an exception, as its search went on to +6. r²SCAN relaxed the likeliest forms, and any that were built by rule, with the charge +2, +1, 0 or −1 when bare and +6, +5, +4, +3, +2, +1 or 0 with the passivant. In each charge that the bare defect or the passivated one held, it also relaxed any new form among the lowest two that another learned potential found from those forms and 32 or more distortions. For the bare and the passivated defect that search had two rounds, whose starts and forms are counted together, repeats included. The second had more and other distortions, and handed up to twice as many forms to r²SCAN. HSE06 relaxed the lowest of them, and further starts. Each charge's lowest state was then solved again with a free spin and a search for lower electronic states. A charge counts only if it stays at the defect, and its periodic images are removed by this study's own solution of Komsa and Pasquarello's model for layered dielectrics. The single points are only of the charges that HSE06 holds. So small a cell can't show a shallow level. A layer's band edges are calculated apart, in the same functional on a k-mesh, and lined up by the potential at its inner atoms. They are the bulk material's, and lack a thin layer's confinement, though a monolayer's are those of the lone sheet. A crystal's have r²SCAN's shift from spin–orbit coupling, which nothing else has, and a glass's lie in the tails of its bands. No energy has vibrations or temperature.", "known_errors": "Against 10 measured activation energies of H₂'s reaction with dangling bonds and of the H's loss, with zero-point terms, HSE06 was 0.35 eV off on average (16% of their size). That missed our marks, but beat predicting no change between like cases. The others' mean misses were: HISS 0.36 eV (17%), r²SCAN 0.39 eV (18%). At the Si and Ge of a channel, its barriers counted from H₂ in the gas were on average 0.33 eV too low (21%), and its energies to free an H atom 0.48 eV too high (18%). Some of the measured barriers count from H₂ dissolved in the oxide, which could move that first error by 0.1 eV (6%) either way. Those are all in Si, SiGe, SiC or SiO₂, and no other material's, passivant's or step's energy was checked. r²SCAN's anharmonic X–H stretches were on average 2.6% from 12 measured ones, some of them on free surfaces. That failed our check, as it did no better between like cases than predicting no change. Against 10 measured levels of dangling bonds at Si and SiC under SiO₂, HSE06 was 0.58 eV off on average (28% of the gap). That failed our check, as it did no better between like cases than predicting no change. On Si its +1/0 levels were on average 0.31 eV too low (28%), and its 0/−1 levels 0.13 eV too high (12%). On SiC those of a C adatom over a second-layer C, which may not be the measured centre, were 2.01 eV too high (62%). Against 46 measured levels of main-group defects in bulk crystals, placed in the middle of such stacks' channels, HSE06 gave a value for 43, and was 0.13 eV off on average (7% of the gap). That missed our marks, but beat predicting no change between like cases. Against 24 measured levels of transition metals placed likewise, HSE06 was 0.18 eV off on average (13% of the gap). That passed our check. Against 9 measured levels in insulators, which are less surely assigned, HSE06 gave a value for 7, and was 0.54 eV off on average (8% of the insulator's calculated gap), mostly too low. That missed our marks, but beat predicting no change between like cases. Against 36 measured valence offsets at insulators, HSE06 was 0.73 eV off on average (36% of their size), mostly too low. That missed our marks, but beat predicting no change between like cases. HSE06's isotropic hyperfine couplings were a median of 22% from 9 measured ones. That missed our marks, but beat predicting no change between like cases. This stack's HSE06 barrier for holes from amorphous HfO₂ into amorphous SiO₂, as a mean over its interfaces, is 0.37 eV (36%) under the median of 2 laboratories' measurements. A 4×4 k-mesh moved r²SCAN's formation energies of seven defects by up to 0.03 eV (about 1%) in a stack on Si that is 12 Å wide, and a Si vacancy's by 0.18 eV (about 5%) in one of 11 Å. The search for forms had one round unless the method says two, and it can miss a lower one, above all in a glass. After one round, a harder search put some charge over 0.1 eV lower in r²SCAN in 18 of 70 random defects, by 0.55 eV on average (19% of those formation energies) and up to 1.3. After two, a third round did so in 8 of 50 others, by 0.47 eV on average (23% of those formation energies) and up to 1.0. A state with fewer than two unpaired electrons had our DFT code's light search for lower electronic states, and its standard one lowered none of 180 such states. In 139 defects, VASP's r²SCAN levels on the same structures differed by 0.02 eV on average (0.8% of the first layer's HSE06 gap). In 73 cases drawn at random, a wider search from another seed found a passivated form over 0.1 eV lower in r²SCAN for 21, by up to 3.44 eV (74% of its binding energy). In 69 cases, VASP's r²SCAN binding energy on the same structures differed by 0.03 eV on average (0.5%).", "notes": ["In HSE06's charge +6 the group has come apart, as H227 has left it.", "In HSE06's charge +6 the passivant has left the vacancy's neighbours, and bonds only to O114 and O50. The vacancy has itself moved or spread, so that charge's energies and levels include a rearrangement, which the bare defect's may lack. ", "In HSE06's charge +5 the group has come apart, as H227 has left it.", "In HSE06's charge +5 the passivant has left the vacancy's neighbours, and bonds only to O114. The vacancy has itself moved or spread, so that charge's energies and levels include a rearrangement, which the bare defect's may lack. ", "In HSE06's charge +4 the group has come apart, as H227 has left it.", "In HSE06's charge +4, +3 and +2 the passivated vacancy has moved or spread, by the test that the bare one has. Such a charge's energies and levels include that rearrangement.", "Bare: In r²SCAN charge +2 lies 0.79 eV lower, by its relaxation alone, once the defect has moved to a site nearby, which isn't counted here.", "Bare: No vacancy was annealed. An ionic glass can close up around an ionised one, so charge +2 may reach lower forms, which would raise its levels. In two bulk cells of amorphous IGZO, anneals gained 0.5 to 0.9 eV, though much of that may have been the glass's own ageing.", "With the passivant: In HSE06 these atoms have left their sites in the clean stack, by up to 3.1 Å: in charge +6 and +5, Hf10, Hf40, O44, O72, O78, O80, O91, O179, O215 and O220; in charge +4, N226, Hf10, Hf40, O44, O72, O78, O80, O91, O162, O179, O215 and O220; in charge +3, N226, Hf40, O44, O72, O80, O162, O179 and O215; in charge +2, N226, Hf40, O44, O72, O80, O162 and O215. The energies and levels of such a charge include that rearrangement.", "With the passivant: In charge +6 the atoms ended in different forms in HSE06 and r²SCAN, so part of their difference is one of structure.", "With the passivant: In HSE06's charge +6, +5, +4, +3 and +2 the stack has rebonded well beyond the defect, and an atom over 5 Å away has moved by over 1 Å. Its energy and levels include that rearrangement.", "With the passivant: In HSE06 the far atoms' potential fits the model of charge +6, +5 and +4 poorly, so its correction is less sure.", "With the passivant: In charge +6 it lies 0.2 Å into the amorphous SiO₂ from interface 1, amorphous HfO₂ under amorphous SiO₂.", "With the passivant: In charge +5 it lies 0.0 Å into the amorphous HfO₂ from interface 1, amorphous HfO₂ under amorphous SiO₂.", "With the passivant: In charge +1 it lies 0.1 Å into the amorphous SiO₂ from interface 1, amorphous HfO₂ under amorphous SiO₂."], "conventions": "Edges, levels and orbitals count from each functional's own valence edge of amorphous HfO₂, where that layer comes nearest to the bare defect. A built-in field makes that edge vary with depth, which moves any energy that changes the charge. A binding energy is what it takes to remove the passivant, and a reaction energy is negative where passivation gives energy off. An energy at an edge or at mid-gap has the Fermi level there in amorphous HfO₂, and each defect in its lowest held charge. Atoms keep their numbers in the clean stack, added ones follow those, and z runs across the layers. Each near atom is at its periodic image nearest the defect, so a bond may cross the cell's edge. An IAO charge is an atom's charge in our DFT code's intrinsic atomic orbitals.", "band_edges_eV": {"HSE06": {"amorphous HfO₂": {"valence": 0.0, "conduction": 5.55}, "amorphous SiO₂": {"valence": -0.81, "conduction": 6.66}}, "HISS": {"amorphous HfO₂": {"valence": 0.0, "conduction": 6.36}, "amorphous SiO₂": {"valence": -0.92, "conduction": 7.62}}, "TASK": {"amorphous HfO₂": {"valence": 0.0, "conduction": 5.32}, "amorphous SiO₂": {"valence": -0.83, "conduction": 7.67}}, "r²SCAN": {"amorphous HfO₂": {"valence": 0.0, "conduction": 4.44}, "amorphous SiO₂": {"valence": -0.73, "conduction": 5.63}}}, "binding_energy_eV": {"against a free NH radical": {"with both in charge +2": {"HSE06": 2.72, "HISS": 2.8, "r²SCAN": 2.96}, "with both in charge +1": {"HSE06": 4.17, "HISS": 4.22, "r²SCAN": 4.42}, "with both in charge 0": {"HSE06": 6.88, "HISS": 7.04, "r²SCAN": 7.05}, "at the valence edge": {"HSE06": 10.99, "HISS": 12.92}, "at mid-gap": {"HSE06": 4.77, "HISS": 4.61, "r²SCAN": 5.47}, "at the conduction edge": {"HSE06": 6.88, "HISS": 7.04, "r²SCAN": 7.05}}}, "reaction_energy_at_mid-gap_eV": {"exchanging atoms with N₂ molecules and H₂ molecules": {"HSE06": -1.3, "HISS": -1.3, "r²SCAN": -2.02}, "from NH₃, giving off H₂": {"HSE06": -0.19, "HISS": -0.07, "r²SCAN": -1.03}}, "effect on the gap of amorphous HfO₂": {"bare, it has a deep level in the gap; with the passivant, it has a deep level in the gap, but in charge +6 and +5 the passivant has left the vacancy, though the search didn't reach charge +8, which may be lower": ["HSE06", "HISS", "TASK", "r²SCAN"]}, "lowest_held_charges_as_the_Fermi_level_rises_through_that_gap": {"bare": {"HSE06": ["+2", "0"], "HISS": ["+2", "0"], "TASK": ["+2", "0"], "r²SCAN": ["+2", "0"]}, "passivated": {"HSE06": ["+6", "+5", "0"], "HISS": ["+6", "+5", "0"], "TASK": ["+6", "+5", "0"], "r²SCAN": ["+6", "+5", "0"]}}, "charge_transition_levels_eV": {"bare": {"+2/+1, which are never the lowest together in HSE06": {"HSE06": 3.97, "HISS": 4.49, "TASK": 3.62, "r²SCAN": 3.05}, "+2/0": {"HSE06": 3.84, "HISS": 4.39, "TASK": 3.49, "r²SCAN": 3.01}, "+1/0, which are never the lowest together in HSE06": {"HSE06": 3.7, "HISS": 4.3, "TASK": 3.35, "r²SCAN": 2.97}}, "passivated": {"+6/+5": {"HSE06": 1.61, "HISS": 2.0, "TASK": 0.75}, "+5/+4, which are never the lowest together in HSE06": {"HSE06": 2.47, "HISS": 2.95, "TASK": 1.95, "r²SCAN": 1.63}, "+5/0": {"HSE06": 2.03, "HISS": 2.53, "TASK": 1.27, "r²SCAN": 1.21}, "+4/+3, which are never the lowest together in HSE06": {"HSE06": 1.98, "HISS": 2.45, "TASK": 1.64, "r²SCAN": 1.08}, "+3/+2, which are never the lowest together in HSE06": {"HSE06": 2.2, "HISS": 2.72, "TASK": 1.6, "r²SCAN": 1.41}, "+2/+1, which are never the lowest together in HSE06": {"HSE06": 2.53, "HISS": 3.07, "TASK": 0.92, "r²SCAN": 1.58}, "+1/0, which are never the lowest together in HSE06": {"HSE06": 0.98, "HISS": 1.48, "TASK": 0.24, "r²SCAN": 0.34}}}, "agreement_of_the_functionals": {"spread_of_the_binding_energy_at_mid-gap": "0.86 eV, or 18% of HSE06's binding energy", "all_give_the_reaction_with_the_elements_one_sign": true}, "bare_at_mid-gap_in_HSE06": [{"charge": "+2", "net_spin_moment_mu_B": 0, "atoms": [{"atom": "Hf24", "bonds_angstrom": {"O72": 1.946, "O191": 2.018, "O162": 2.038, "O195": 2.071, "O80": 2.075}, "iao_charge": 1.65, "iao_charge_in_the_clean_stack": 1.61}, {"atom": "Hf40", "bonds_angstrom": {"O46": 1.954, "O207": 2.05, "O114": 2.058, "O198": 2.083, "O209": 2.088}, "iao_charge": 1.69, "iao_charge_in_the_clean_stack": 1.68}, {"atom": "Hf20", "bonds_angstrom": {"O50": 2.0, "O195": 2.068, "O91": 2.097, "O106": 2.138, "O69": 2.152, "O109": 2.165}, "iao_charge": 1.53, "iao_charge_in_the_clean_stack": 1.57}, {"atom": "Hf3", "bonds_angstrom": {"O78": 1.927, "O80": 1.997, "O120": 2.005, "O79": 2.024, "O109": 2.162}, "iao_charge": 1.51, "iao_charge_in_the_clean_stack": 1.56}, {"atom": "O114", "bonds_angstrom": {"Hf40": 2.058, "Hf36": 2.079, "Hf25": 2.21}, "bond_angles_degrees": [102.7, 106.7, 109.1], "iao_charge": -0.8, "iao_charge_in_the_clean_stack": -0.81}, {"atom": "Hf10", "bonds_angstrom": {"O179": 1.921, "O177": 2.014, "O215": 2.021, "O91": 2.035, "O195": 2.404}, "iao_charge": 1.62, "iao_charge_in_the_clean_stack": 1.6}, {"atom": "O220", "bonds_angstrom": {"Hf17": 2.006, "Hf8": 2.126, "Hf25": 2.14}, "bond_angles_degrees": [105.1, 120.3, 122.4], "iao_charge": -0.78, "iao_charge_in_the_clean_stack": -0.79}, {"atom": "Hf17", "bonds_angstrom": {"O194": 1.95, "O220": 2.006, "O219": 2.034, "O56": 2.055, "O211": 2.099}, "iao_charge": 1.57, "iao_charge_in_the_clean_stack": 1.56}], "distances_across_the_defect_angstrom": {"Hf24–Hf20": 3.66, "Hf24–Hf40": 4.73, "Hf40–Hf20": 4.83}, "new_bonds_angstrom": {"Hf14–O171": 2.52, "Hf40–O209": 2.09}, "broken_bonds_angstrom": {"Hf3–O114": 3.24, "Hf10–O220": 3.05, "Hf17–O78": 3.15, "Hf28–O89": 2.86, "Hf33–O195": 3.01, "Hf40–O50": 3.15}, "largest_move_of_a_host_atom_angstrom": {"within 5 Å": 1.16, "beyond": 0.82}, "included_correction_for_periodic_images_eV": 0.14}], "passivated_in_HSE06": [{"charge": "+6", "net_spin_moment_mu_B": 0, "atoms": [{"atom": "N226", "bonds_angstrom": {"O114": 1.194, "O50": 1.33}, "bond_angles_degrees": [113.2], "iao_charge": 0.37}, {"atom": "H227", "bonds_angstrom": {"O72": 0.966}, "iao_charge": 0.44}, {"atom": "Hf1", "bonds_angstrom": {"O210": 1.973, "O224": 1.99, "O215": 2.006, "O43": 2.066, "O47": 2.084}, "iao_charge": 1.6, "iao_charge_in_the_clean_stack": 1.58}, {"atom": "O79", "bonds_angstrom": {"Hf3": 2.062, "Hf6": 2.106, "Hf35": 2.143}, "bond_angles_degrees": [100.8, 101.5, 108.0], "iao_charge": -0.77, "iao_charge_in_the_clean_stack": -0.74}, {"atom": "Hf3", "bonds_angstrom": {"O78": 1.914, "O80": 2.027, "O79": 2.062, "O109": 2.082, "O120": 2.196, "O107": 2.516}, "iao_charge": 1.57, "iao_charge_in_the_clean_stack": 1.56}, {"atom": "O114", "bonds_angstrom": {"N226": 1.194, "Hf20": 2.464}, "bond_angles_degrees": [131.7], "iao_charge": -0.26, "iao_charge_in_the_clean_stack": -0.81}, {"atom": "Hf6", "bonds_angstrom": {"O107": 2.02, "O119": 2.104, "O79": 2.106, "O77": 2.157, "O171": 2.162, "O191": 2.162, "O98": 2.388}, "iao_charge": 1.52, "iao_charge_in_the_clean_stack": 1.6}, {"atom": "O80", "bonds_angstrom": {"Hf3": 2.027, "Hf24": 2.04, "Hf20": 2.172}, "bond_angles_degrees": [103.1, 113.6, 137.6], "iao_charge": -0.73, "iao_charge_in_the_clean_stack": -0.8}], "new_bonds_angstrom": {"Hf3–O107": 2.52, "Hf6–O79": 2.11, "Hf10–O210": 2.04, "Hf10–O219": 2.13, "Hf12–O74": 2.69, "Hf14–O171": 2.22, "Hf17–O91": 2.32, "Hf20–O80": 2.17, "Hf20–O114": 2.46, "Hf22–O102": 2.41, "Hf23–O215": 2.1, "Hf24–O77": 2.2, "Hf24–O161": 2.24, "Hf35–O120": 2.19, "Hf36–O179": 1.97, "Hf37–O186": 2.52, "Hf38–O73": 2.51, "Hf38–O103": 2.49, "Hf39–O105": 2.32, "Hf40–O98": 2.23, "Hf40–O164": 2.11, "Hf40–O209": 2.06, "O50–N226": 1.33, "O72–H227": 0.97, "O114–N226": 1.19}, "broken_bonds_angstrom": {"Hf1–O79": 3.15, "Hf3–O114": 4.33, "Hf6–O80": 3.37, "Hf8–O220": 3.72, "Hf9–O204": 3.16, "Hf10–O179": 3.62, "Hf10–O215": 3.23, "Hf11–O69": 3.59, "Hf12–O194": 3.23, "Hf17–O78": 4.94, "Hf20–O50": 3.46, "Hf25–O114": 5.77, "Hf28–O89": 3.2, "Hf35–O43": 3.3, "Hf36–O114": 5.54, "Hf36–O162": 4.49, "Hf40–O114": 4.19, "Hf40–O207": 3.91}, "largest_move_of_a_host_atom_angstrom": {"within 5 Å": 4.52, "beyond": 1.68}, "localised_orbitals": [{"eV": 2.74, "spin": "both", "filling": 0.0, "share_on_the_near_atoms": 0.93, "largest_shares": {"N226": 0.49, "O114": 0.27, "O50": 0.12}}], "included_correction_for_periodic_images_eV": 0.2}, {"charge": "+5", "net_spin_moment_mu_B": 1, "atoms": [{"atom": "N226", "bonds_angstrom": {"O114": 1.125, "Hf20": 2.637}, "bond_angles_degrees": [142.8], "iao_charge": 0.09}, {"atom": "H227", "bonds_angstrom": {"O162": 0.971}, "iao_charge": 0.44}, {"atom": "O114", "bonds_angstrom": {"N226": 1.125}, "iao_charge": 0.07, "iao_charge_in_the_clean_stack": -0.81}, {"atom": "Hf1", "bonds_angstrom": {"O210": 1.98, "O224": 1.997, "O215": 1.999, "O43": 2.041, "O47": 2.076}, "iao_charge": 1.59, "iao_charge_in_the_clean_stack": 1.58}, {"atom": "O79", "bonds_angstrom": {"Hf3": 2.049, "Hf6": 2.13, "Hf35": 2.137}, "bond_angles_degrees": [101.4, 101.7, 107.8], "iao_charge": -0.77, "iao_charge_in_the_clean_stack": -0.74}, {"atom": "Hf3", "bonds_angstrom": {"O78": 1.916, "O79": 2.049, "O80": 2.049, "O109": 2.083, "O120": 2.227, "O107": 2.443}, "iao_charge": 1.57, "iao_charge_in_the_clean_stack": 1.56}, {"atom": "Hf6", "bonds_angstrom": {"O119": 2.066, "O107": 2.09, "O79": 2.13, "O77": 2.149, "O98": 2.176, "O171": 2.198, "O191": 2.251, "O180": 2.796}, "iao_charge": 1.52, "iao_charge_in_the_clean_stack": 1.6}, {"atom": "O80", "bonds_angstrom": {"Hf3": 2.049, "Hf24": 2.052, "Hf20": 2.134}, "bond_angles_degrees": [102.1, 111.6, 133.7], "iao_charge": -0.74, "iao_charge_in_the_clean_stack": -0.8}], "new_bonds_angstrom": {"Hf3–O107": 2.44, "Hf6–O79": 2.13, "Hf6–O180": 2.8, "Hf10–O210": 2.03, "Hf10–O219": 2.12, "Hf14–O171": 2.24, "Hf17–O91": 2.27, "Hf20–O80": 2.13, "Hf20–N226": 2.64, "Hf22–O102": 2.43, "Hf23–O215": 2.1, "Hf24–O77": 2.16, "Hf24–O161": 2.24, "Hf35–O120": 2.17, "Hf36–O179": 1.95, "Hf37–O186": 2.53, "Hf38–O73": 2.52, "Hf38–O103": 2.53, "Hf39–O105": 2.31, "Hf40–O98": 2.3, "Hf40–O164": 2.19, "Hf40–O209": 2.19, "O114–N226": 1.12, "O162–H227": 0.97}, "broken_bonds_angstrom": {"Hf1–O79": 3.2, "Hf3–O114": 5.38, "Hf6–O80": 3.52, "Hf8–O220": 3.74, "Hf9–O204": 3.1, "Hf10–O179": 3.59, "Hf10–O215": 3.28, "Hf11–O69": 3.52, "Hf12–O194": 2.99, "Hf17–O78": 4.94, "Hf20–O50": 3.55, "Hf25–O114": 5.89, "Hf28–O89": 3.2, "Hf35–O43": 3.29, "Hf36–O114": 5.17, "Hf36–O162": 4.51, "Hf40–O114": 4.06, "Hf40–O207": 4.05}, "largest_move_of_a_host_atom_angstrom": {"within 5 Å": 5.29, "beyond": 2.31}, "hirshfeld_spins": {"N226": 0.51, "O114": 0.38}, "hyperfine_couplings_MHz": [{"atom": "O114", "isotope": "O-17", "isotropic": -29.3, "principal_values": [-180.7, 44.6, 48.3]}, {"atom": "N226", "isotope": "N-14", "isotropic": 12.8, "principal_values": [-19.4, -19.4, 77.1]}, {"atom": "Hf20", "isotope": "Hf-177", "isotropic": 19.5, "principal_values": [16.3, 16.5, 25.5]}, {"atom": "O80", "isotope": "O-17", "isotropic": -3.3, "principal_values": [-5.4, -2.3, -2.2]}], "localised_orbitals": [{"eV": 0.12, "spin": "up", "filling": 1.0, "share_on_the_near_atoms": 0.94, "largest_shares": {"N226": 0.52, "O114": 0.36}}, {"eV": 3.02, "spin": "up", "filling": 0.0, "share_on_the_near_atoms": 0.96, "largest_shares": {"N226": 0.53, "O114": 0.36}}, {"eV": 3.39, "spin": "down", "filling": 0.0, "share_on_the_near_atoms": 0.96, "largest_shares": {"N226": 0.52, "O114": 0.35}}, {"eV": 3.83, "spin": "down", "filling": 0.0, "share_on_the_near_atoms": 0.85, "largest_shares": {"N226": 0.41, "O114": 0.28, "Hf20": 0.08}}], "included_correction_for_periodic_images_eV": 0.01}, {"charge": "+4", "net_spin_moment_mu_B": 2, "atoms": [{"atom": "N226", "bonds_angstrom": {"O114": 1.203, "Hf20": 2.354, "Hf8": 2.36}, "bond_angles_degrees": [85.9, 129.8, 130.5], "iao_charge": -0.27}, {"atom": "H227", "bonds_angstrom": {"O162": 0.971}, "iao_charge": 0.44}, {"atom": "O114", "bonds_angstrom": {"N226": 1.203}, "iao_charge": -0.11, "iao_charge_in_the_clean_stack": -0.81}, {"atom": "Hf1", "bonds_angstrom": {"O210": 1.981, "O215": 1.992, "O224": 1.993, "O43": 2.05, "O47": 2.072}, "iao_charge": 1.59, "iao_charge_in_the_clean_stack": 1.58}, {"atom": "O79", "bonds_angstrom": {"Hf3": 2.049, "Hf6": 2.125, "Hf35": 2.139}, "bond_angles_degrees": [101.7, 102.1, 107.6], "iao_charge": -0.78, "iao_charge_in_the_clean_stack": -0.74}, {"atom": "Hf3", "bonds_angstrom": {"O78": 1.919, "O80": 2.034, "O79": 2.049, "O109": 2.072, "O120": 2.254, "O107": 2.444}, "iao_charge": 1.56, "iao_charge_in_the_clean_stack": 1.56}, {"atom": "Hf6", "bonds_angstrom": {"O119": 2.059, "O107": 2.101, "O79": 2.125, "O77": 2.139, "O98": 2.162, "O171": 2.224, "O191": 2.263, "O180": 2.79}, "iao_charge": 1.52, "iao_charge_in_the_clean_stack": 1.6}, {"atom": "O80", "bonds_angstrom": {"Hf3": 2.034, "Hf24": 2.048, "Hf20": 2.152}, "bond_angles_degrees": [102.5, 112.2, 133.3], "iao_charge": -0.73, "iao_charge_in_the_clean_stack": -0.8}], "new_bonds_angstrom": {"Hf3–O107": 2.44, "Hf6–O79": 2.13, "Hf6–O180": 2.79, "Hf8–N226": 2.36, "Hf10–O210": 2.04, "Hf10–O219": 2.13, "Hf14–O171": 2.24, "Hf17–O91": 2.15, "Hf20–O80": 2.15, "Hf20–N226": 2.35, "Hf22–O102": 2.5, "Hf23–O215": 2.09, "Hf24–O77": 2.17, "Hf24–O161": 2.25, "Hf35–O120": 2.15, "Hf36–O179": 1.95, "Hf37–O186": 2.49, "Hf38–O73": 2.51, "Hf38–O103": 2.57, "Hf39–O105": 2.54, "Hf40–O98": 2.28, "Hf40–O164": 2.2, "Hf40–O209": 2.21, "O114–N226": 1.2, "O162–H227": 0.97}, "broken_bonds_angstrom": {"Hf1–O79": 3.23, "Hf3–O114": 5.35, "Hf6–O80": 3.55, "Hf8–O220": 3.67, "Hf9–O204": 2.84, "Hf10–O179": 3.63, "Hf10–O215": 3.35, "Hf11–O69": 3.04, "Hf17–O78": 4.96, "Hf20–O50": 3.39, "Hf25–O114": 5.45, "Hf28–O89": 3.1, "Hf35–O43": 3.29, "Hf36–O114": 4.94, "Hf36–O162": 4.47, "Hf40–O114": 4.24, "Hf40–O207": 4.1}, "largest_move_of_a_host_atom_angstrom": {"within 5 Å": 5.47, "beyond": 1.74}, "hirshfeld_spins": {"O114": 0.85, "N226": 0.78}, "hyperfine_couplings_MHz": [{"atom": "O114", "isotope": "O-17", "isotropic": -37.2, "principal_values": [-85.6, -71.6, 45.6]}, {"atom": "Hf8", "isotope": "Hf-177", "isotropic": 36.2, "principal_values": [32.1, 32.8, 43.6]}, {"atom": "Hf20", "isotope": "Hf-177", "isotropic": 34.0, "principal_values": [30.1, 30.5, 41.3]}, {"atom": "N226", "isotope": "N-14", "isotropic": 10.4, "principal_values": [-12.2, 18.1, 25.3]}], "localised_orbitals": [{"eV": 0.69, "spin": "up", "filling": 1.0, "share_on_the_near_atoms": 0.94, "largest_shares": {"N226": 0.45, "O114": 0.37}}, {"eV": 1.25, "spin": "up", "filling": 1.0, "share_on_the_near_atoms": 0.95, "largest_shares": {"N226": 0.48, "O114": 0.35}}, {"eV": 4.23, "spin": "down", "filling": 0.0, "share_on_the_near_atoms": 0.83, "largest_shares": {"O114": 0.34, "N226": 0.28, "Hf20": 0.11, "Hf8": 0.06}}], "included_correction_for_periodic_images_eV": 0.03}, {"charge": "+3", "net_spin_moment_mu_B": 1, "atoms": [{"atom": "N226", "bonds_angstrom": {"H227": 1.031, "O114": 1.319, "Hf40": 2.237}, "bond_angles_degrees": [109.6, 122.3, 125.3], "iao_charge": -0.16}, {"atom": "H227", "bonds_angstrom": {"N226": 1.031}, "iao_charge": 0.33}, {"atom": "Hf1", "bonds_angstrom": {"O210": 1.972, "O215": 1.984, "O224": 2.005, "O47": 2.078, "O43": 2.134}, "iao_charge": 1.61, "iao_charge_in_the_clean_stack": 1.58}, {"atom": "O79", "bonds_angstrom": {"Hf3": 2.032, "Hf6": 2.129, "Hf35": 2.148}, "bond_angles_degrees": [100.3, 106.6, 113.7], "iao_charge": -0.78, "iao_charge_in_the_clean_stack": -0.74}, {"atom": "Hf6", "bonds_angstrom": {"O119": 2.085, "O77": 2.085, "O107": 2.086, "O79": 2.129, "O171": 2.162, "O191": 2.198, "O98": 2.344}, "iao_charge": 1.55, "iao_charge_in_the_clean_stack": 1.6}, {"atom": "O80", "bonds_angstrom": {"Hf20": 2.074, "Hf24": 2.089, "Hf3": 2.14}, "bond_angles_degrees": [106.6, 112.5, 138.0], "iao_charge": -0.77, "iao_charge_in_the_clean_stack": -0.8}, {"atom": "Hf9", "bonds_angstrom": {"O160": 2.027, "O113": 2.046, "O163": 2.057, "O56": 2.128, "O184": 2.239, "O64": 2.42, "O100": 2.719}, "iao_charge": 1.61, "iao_charge_in_the_clean_stack": 1.58}, {"atom": "O204", "bonds_angstrom": {"Hf13": 2.062, "Hf12": 2.076, "Hf11": 2.195}, "bond_angles_degrees": [93.9, 127.1, 134.8], "iao_charge": -0.77, "iao_charge_in_the_clean_stack": -0.78}], "new_bonds_angstrom": {"Hf6–O79": 2.13, "Hf8–O71": 2.53, "Hf9–O64": 2.42, "Hf9–O100": 2.72, "Hf10–O210": 2.11, "Hf10–O219": 2.05, "Hf14–O171": 2.23, "Hf19–O76": 2.54, "Hf20–O80": 2.07, "Hf23–O215": 2.08, "Hf24–O77": 2.32, "Hf24–O161": 2.38, "Hf35–O120": 2.21, "Hf36–O179": 1.93, "Hf37–O186": 2.59, "Hf40–O98": 2.3, "Hf40–O164": 2.36, "Hf40–O209": 2.2, "Hf40–N226": 2.24, "O114–N226": 1.32, "N226–H227": 1.03}, "broken_bonds_angstrom": {"Hf1–O79": 3.24, "Hf6–O80": 3.44, "Hf9–O204": 2.99, "Hf10–O179": 3.38, "Hf10–O215": 3.42, "Hf17–O78": 3.41, "Hf28–O89": 3.02, "Hf35–O43": 3.26, "Hf36–O114": 2.94, "Hf36–O162": 4.18, "Hf40–O114": 3.15, "Hf40–O207": 4.1}, "largest_move_of_a_host_atom_angstrom": {"within 5 Å": 1.69, "beyond": 1.54}, "hirshfeld_spins": {"N226": 0.64, "O114": 0.21}, "hyperfine_couplings_MHz": [{"atom": "N226", "isotope": "N-14", "isotropic": 38.8, "principal_values": [-2.3, -0.9, 119.5]}, {"atom": "H227", "isotope": "H-1", "isotropic": -55.7, "principal_values": [-100.1, -63.7, -3.3]}, {"atom": "O114", "isotope": "O-17", "isotropic": -26.1, "principal_values": [-99.6, 8.9, 12.4]}, {"atom": "O50", "isotope": "O-17", "isotropic": -17.4, "principal_values": [-28.2, -12.0, -11.9]}], "localised_orbitals": [{"eV": -0.24, "spin": "up", "filling": 1.0, "share_on_the_near_atoms": 0.91, "largest_shares": {"N226": 0.41, "O114": 0.27, "O50": 0.07}}, {"eV": 3.51, "spin": "down", "filling": 0.0, "share_on_the_near_atoms": 0.94, "largest_shares": {"N226": 0.51, "O114": 0.17}}], "included_correction_for_periodic_images_eV": 0.03}, {"charge": "+2", "net_spin_moment_mu_B": 0, "atoms": [{"atom": "N226", "bonds_angstrom": {"H227": 1.022, "O114": 1.435, "Hf40": 2.2, "Hf36": 2.371}, "bond_angles_degrees": [74.9, 101.8, 104.5, 107.8, 113.4, 145.4], "iao_charge": -0.48}, {"atom": "H227", "bonds_angstrom": {"N226": 1.022}, "iao_charge": 0.31}, {"atom": "Hf1", "bonds_angstrom": {"O210": 1.956, "O215": 1.998, "O224": 2.006, "O47": 2.103, "O43": 2.121}, "iao_charge": 1.61, "iao_charge_in_the_clean_stack": 1.58}, {"atom": "O79", "bonds_angstrom": {"Hf3": 2.033, "Hf35": 2.121, "Hf6": 2.144}, "bond_angles_degrees": [100.5, 109.3, 114.1], "iao_charge": -0.77, "iao_charge_in_the_clean_stack": -0.74}, {"atom": "Hf6", "bonds_angstrom": {"O107": 2.05, "O119": 2.088, "O77": 2.097, "O191": 2.123, "O79": 2.144, "O171": 2.153, "O98": 2.488}, "iao_charge": 1.54, "iao_charge_in_the_clean_stack": 1.6}, {"atom": "O80", "bonds_angstrom": {"Hf20": 2.102, "Hf24": 2.109, "Hf3": 2.166}, "bond_angles_degrees": [105.9, 109.5, 140.5], "iao_charge": -0.79, "iao_charge_in_the_clean_stack": -0.8}, {"atom": "Hf7", "bonds_angstrom": {"O202": 2.024, "O184": 2.078, "O108": 2.083, "O224": 2.093, "O189": 2.116, "O211": 2.313}, "iao_charge": 1.59, "iao_charge_in_the_clean_stack": 1.49}, {"atom": "O219", "bonds_angstrom": {"Hf33": 2.131, "Hf10": 2.139, "Hf17": 2.152}, "bond_angles_degrees": [98.4, 108.7, 132.3], "iao_charge": -0.81, "iao_charge_in_the_clean_stack": -0.73}], "new_bonds_angstrom": {"Hf6–O79": 2.14, "Hf8–O71": 2.74, "Hf9–O64": 2.34, "Hf9–O100": 2.48, "Hf10–O210": 2.17, "Hf10–O219": 2.14, "Hf14–O171": 2.22, "Hf20–O80": 2.1, "Hf23–O215": 2.08, "Hf24–O77": 2.32, "Hf24–O161": 2.36, "Hf35–O120": 2.22, "Hf36–O179": 2.21, "Hf36–N226": 2.37, "Hf37–O186": 2.61, "Hf40–O98": 2.34, "Hf40–O164": 2.64, "Hf40–O209": 2.27, "Hf40–N226": 2.2, "O114–N226": 1.43, "N226–H227": 1.02}, "broken_bonds_angstrom": {"Hf1–O79": 3.16, "Hf6–O80": 3.42, "Hf7–O219": 2.94, "Hf9–O204": 3.06, "Hf10–O215": 3.38, "Hf17–O78": 3.28, "Hf28–O89": 2.94, "Hf35–O43": 3.18, "Hf36–O162": 4.2, "Hf40–O114": 3.07, "Hf40–O207": 4.37}, "largest_move_of_a_host_atom_angstrom": {"within 5 Å": 1.91, "beyond": 1.48}, "localised_orbitals": [{"eV": 0.26, "spin": "both", "filling": 1.0, "share_on_the_near_atoms": 0.88, "largest_shares": {"N226": 0.38, "O114": 0.21, "O207": 0.11}}], "included_correction_for_periodic_images_eV": -0.15}, {"charge": "+1", "net_spin_moment_mu_B": 1, "atoms": [{"atom": "N226", "bonds_angstrom": {"H227": 1.029, "Hf40": 2.19, "Hf24": 2.21}, "bond_angles_degrees": [104.2, 107.1, 147.4], "iao_charge": -0.64}, {"atom": "H227", "bonds_angstrom": {"N226": 1.029}, "iao_charge": 0.32}], "new_bonds_angstrom": {"Hf14–O171": 2.59, "Hf24–N226": 2.21, "Hf40–O209": 2.46, "Hf40–N226": 2.19, "O44–Si136": 1.92, "N226–H227": 1.03}, "largest_move_of_a_host_atom_angstrom": {"within 5 Å": 0.82, "beyond": 0.62}, "hirshfeld_spins": {"N226": 0.74}, "hyperfine_couplings_MHz": [{"atom": "N226", "isotope": "N-14", "isotropic": 29.2, "principal_values": [-11.8, -11.0, 110.2]}, {"atom": "H227", "isotope": "H-1", "isotropic": -54.2, "principal_values": [-103.7, -59.3, 0.5]}, {"atom": "O50", "isotope": "O-17", "isotropic": -41.2, "principal_values": [-68.1, -27.7, -27.6]}, {"atom": "O162", "isotope": "O-17", "isotropic": -17.0, "principal_values": [-31.6, -9.7, -9.7]}], "localised_orbitals": [{"eV": 3.09, "spin": "down", "filling": 0.0, "share_on_the_near_atoms": 0.95, "largest_shares": {"N226": 0.58, "H227": 0.09}}], "included_correction_for_periodic_images_eV": 0.05}, {"charge": "0", "net_spin_moment_mu_B": 0, "atoms": [{"atom": "N226", "bonds_angstrom": {"H227": 1.026, "Hf40": 2.154, "Hf24": 2.156, "Hf20": 2.215}, "bond_angles_degrees": [98.0, 102.4, 102.5, 103.4, 122.6, 124.4], "iao_charge": -0.98}, {"atom": "H227", "bonds_angstrom": {"N226": 1.026}, "iao_charge": 0.31}, {"atom": "Hf9", "bonds_angstrom": {"O160": 2.017, "O184": 2.047, "O56": 2.052, "O163": 2.145, "O113": 2.196, "O100": 2.523}, "iao_charge": 1.62, "iao_charge_in_the_clean_stack": 1.58}, {"atom": "O204", "bonds_angstrom": {"Hf12": 2.055, "Hf13": 2.056, "Hf11": 2.16}, "bond_angles_degrees": [91.2, 131.8, 134.4], "iao_charge": -0.77, "iao_charge_in_the_clean_stack": -0.78}, {"atom": "Hf11", "bonds_angstrom": {"O181": 1.996, "O84": 2.027, "O163": 2.106, "O194": 2.149, "O204": 2.16, "O65": 2.226}, "iao_charge": 1.59, "iao_charge_in_the_clean_stack": 1.6}, {"atom": "O69", "bonds_angstrom": {"Hf20": 2.076, "Hf34": 2.113, "Hf8": 2.138}, "bond_angles_degrees": [99.0, 103.1, 118.5], "iao_charge": -0.79, "iao_charge_in_the_clean_stack": -0.83}, {"atom": "Hf20", "bonds_angstrom": {"O69": 2.076, "O195": 2.091, "O106": 2.096, "O91": 2.128, "O109": 2.131, "N226": 2.215}, "iao_charge": 1.53, "iao_charge_in_the_clean_stack": 1.57}, {"atom": "O50", "bonds_angstrom": {"Hf40": 1.988, "Hf34": 2.064, "Hf14": 2.205}, "bond_angles_degrees": [93.3, 111.5, 150.2], "iao_charge": -0.76, "iao_charge_in_the_clean_stack": -0.78}], "new_bonds_angstrom": {"Hf9–O100": 2.52, "Hf14–O50": 2.21, "Hf20–N226": 2.21, "Hf24–N226": 2.16, "Hf39–O105": 2.32, "Hf40–N226": 2.15, "N226–H227": 1.03}, "broken_bonds_angstrom": {"Hf9–O204": 3.05, "Hf11–O69": 3.23, "Hf20–O50": 3.21, "Hf28–O89": 3.17}, "largest_move_of_a_host_atom_angstrom": {"within 5 Å": 0.76, "beyond": 0.47}, "included_correction_for_periodic_images_eV": 0.0, "near_atoms_angstrom": {"N226": [-0.36, -0.17, -0.32], "H227": [0.36, 0.17, 0.32], "Hf24": [-0.35, -2.29, 0.04], "Hf40": [-2.03, 1.13, 0.08], "Hf20": [0.7, -0.18, -2.27], "O46": [-1.11, 1.92, 1.67], "O91": [2.47, 0.49, -1.28], "O195": [1.61, -1.89, -1.46], "O50": [-1.23, 2.22, -1.38], "O72": [0.98, -2.39, 1.46], "O162": [-2.16, -2.13, 0.95], "O114": [-3.04, -0.47, -1.14], "O49": [0.49, 0.57, 3.2], "O80": [-0.99, -2.58, -1.91], "Si125": [-0.23, 2.02, 3.0], "O109": [-1.04, -0.28, -3.48], "O69": [1.13, 1.69, -3.05], "Hf10": [3.56, -1.21, -0.89], "O179": [3.45, -1.67, 0.98], "Hf34": [0.31, 3.39, -2.1], "O106": [1.49, -1.15, -3.95], "Hf8": [3.18, 1.98, -2.53], "Hf14": [-2.77, 3.33, -2.5], "O163": [3.39, 2.6, -4.5], "O84": [0.03, 2.3, -5.84], "O100": [5.21, 2.6, -2.51], "Hf11": [2.05, 2.27, -6.09], "O194": [3.06, 0.38, -6.21], "O160": [-3.92, 4.06, -4.23], "O181": [1.66, 4.23, -6.09], "O56": [-5.38, 1.24, -5.4], "Hf9": [5.39, 3.22, -4.94], "O65": [1.37, 1.36, -8.01], "O204": [3.72, 2.59, -7.42], "O113": [-4.59, 3.05, -6.88], "Hf12": [3.31, 0.84, -8.42], "O184": [4.82, 4.9, -5.98], "Hf13": [4.88, 4.21, -7.91]}}], "hydrogen's_vibrations_in_r²SCAN": {"charge": "0", "stretches_with_only_that_bond's_atoms_moving_per_cm": [{"bond": "N226–H227", "length_angstrom": 1.028, "with_H": {"harmonic": 3371, "anharmonic_fundamental": 3229}, "with_D": {"harmonic": 2463, "anharmonic_fundamental": 2387}}]}, "higher_forms_with_the_passivant": {"charge +6": {"HSE06": [{"eV_higher": 0.07, "net_spin_moment_mu_B": 0, "new_bonds_angstrom": {"Hf3–O107": 2.38, "Hf6–O79": 2.12, "Hf6–O180": 2.79, "Hf10–O210": 2.03, "Hf10–O219": 2.11, "Hf12–O74": 2.65, "Hf14–O171": 2.22, "Hf16–O60": 2.76, "Hf17–O91": 2.27, "Hf20–O80": 2.13, "Hf22–O102": 2.38, "Hf23–O215": 2.1, "Hf24–O77": 2.16, "Hf24–O161": 2.23, "Hf35–O120": 2.17, "Hf36–O179": 1.95, "Hf37–O186": 2.56, "Hf38–O73": 2.52, "Hf38–O103": 2.46, "Hf39–O105": 2.24, "Hf40–O98": 2.22, "Hf40–O164": 2.15, "Hf40–O209": 2.11, "O50–N226": 1.77, "O114–N226": 1.1, "O162–H227": 0.97}, "broken_bonds_angstrom": {"Hf1–O79": 3.17, "Hf3–O114": 5.32, "Hf6–O80": 3.59, "Hf8–O220": 3.75, "Hf9–O204": 3.16, "Hf10–O179": 3.57, "Hf10–O215": 3.24, "Hf11–O69": 3.8, "Hf12–O194": 3.26, "Hf17–O78": 4.94, "Hf20–O50": 3.76, "Hf25–O114": 6.16, "Hf28–O89": 3.24, "Hf35–O43": 3.3, "Hf36–O114": 5.41, "Hf36–O162": 4.54, "Hf40–O114": 3.93, "Hf40–O207": 4.04}}], "r²SCAN": [{"eV_higher": 0.05, "net_spin_moment_mu_B": 0, "new_bonds_angstrom": {"Hf3–O107": 2.53, "Hf6–O79": 2.11, "Hf10–O210": 2.04, "Hf10–O219": 2.13, "Hf12–O74": 2.67, "Hf14–O171": 2.22, "Hf17–O91": 2.31, "Hf20–O80": 2.18, "Hf20–O114": 2.46, "Hf23–O215": 2.1, "Hf24–O77": 2.2, "Hf24–O161": 2.25, "Hf35–O120": 2.19, "Hf36–O179": 1.98, "Hf37–O186": 2.5, "Hf38–O73": 2.47, "Hf38–O103": 2.47, "Hf39–O105": 2.34, "Hf40–O98": 2.23, "Hf40–O164": 2.11, "Hf40–O209": 2.06, "O50–N226": 1.36, "O72–H227": 0.97, "O114–N226": 1.2}, "broken_bonds_angstrom": {"Hf1–O79": 3.13, "Hf3–O114": 4.35, "Hf6–O80": 3.37, "Hf8–O220": 3.73, "Hf9–O204": 3.17, "Hf10–O179": 3.6, "Hf10–O215": 3.23, "Hf11–O69": 3.58, "Hf12–O194": 3.22, "Hf17–O78": 4.96, "Hf20–O50": 3.45, "Hf25–O114": 5.8, "Hf28–O89": 3.18, "Hf35–O43": 3.3, "Hf36–O114": 5.53, "Hf36–O162": 4.49, "Hf40–O114": 4.2, "Hf40–O207": 3.89}}, {"eV_higher": 0.27, "net_spin_moment_mu_B": 0, "new_bonds_angstrom": {"Hf3–O107": 2.41, "Hf6–O79": 2.14, "Hf6–O180": 2.79, "Hf10–O210": 2.04, "Hf10–O219": 2.11, "Hf12–O74": 2.65, "Hf14–O171": 2.23, "Hf16–O60": 2.77, "Hf17–O91": 2.28, "Hf20–O80": 2.16, "Hf23–O215": 2.09, "Hf24–O77": 2.12, "Hf24–O161": 2.23, "Hf35–O120": 2.17, "Hf36–O179": 1.97, "Hf37–O186": 2.53, "Hf38–O73": 2.46, "Hf38–O103": 2.44, "Hf39–O105": 2.29, "Hf40–O98": 2.27, "Hf40–O164": 2.19, "Hf40–O209": 2.19, "O114–N226": 1.09, "O162–H227": 0.97}, "broken_bonds_angstrom": {"Hf1–O79": 3.15, "Hf3–O114": 5.32, "Hf6–O80": 3.58, "Hf8–O220": 3.76, "Hf9–O204": 3.17, "Hf10–O179": 3.55, "Hf10–O215": 3.25, "Hf11–O69": 3.7, "Hf12–O194": 3.25, "Hf17–O78": 4.95, "Hf20–O50": 3.69, "Hf25–O114": 6.34, "Hf28–O89": 3.21, "Hf35–O43": 3.3, "Hf36–O114": 5.62, "Hf36–O162": 4.55, "Hf40–O114": 3.81, "Hf40–O207": 4.04}}]}, "charge +5": {"r²SCAN": [{"eV_higher": 1.25, "net_spin_moment_mu_B": 1, "new_bonds_angstrom": {"Hf3–O107": 2.67, "Hf3–N226": 2.43, "Hf6–O79": 2.12, "Hf8–O71": 2.49, "Hf9–O64": 2.49, "Hf9–O100": 2.72, "Hf10–O210": 2.1, "Hf10–O219": 2.04, "Hf14–O171": 2.21, "Hf19–O76": 2.47, "Hf20–O80": 2.12, "Hf23–O215": 2.08, "Hf24–O77": 2.22, "Hf24–O161": 2.26, "Hf35–O120": 2.23, "Hf36–O179": 1.93, "Hf37–O186": 2.51, "Hf38–O73": 2.82, "Hf39–O105": 2.69, "Hf40–O98": 2.21, "Hf40–O164": 2.26, "Hf40–O209": 2.16, "O114–N226": 1.15, "O162–H227": 0.98}, "broken_bonds_angstrom": {"Hf1–O79": 3.21, "Hf3–O114": 3.57, "Hf6–O80": 3.48, "Hf9–O204": 3.0, "Hf10–O179": 3.4, "Hf10–O215": 3.43, "Hf17–O78": 3.74, "Hf25–O114": 3.62, "Hf28–O89": 3.09, "Hf35–O43": 3.3, "Hf36–O114": 3.22, "Hf36–O162": 4.33, "Hf40–O207": 4.25}}]}, "charge +4": {"r²SCAN": [{"eV_higher": 0.21, "net_spin_moment_mu_B": 2, "new_bonds_angstrom": {"Hf3–N226": 2.36, "Hf6–O79": 2.12, "Hf8–O71": 2.51, "Hf9–O64": 2.43, "Hf9–O100": 2.7, "Hf10–O210": 2.12, "Hf10–O219": 2.05, "Hf14–O171": 2.22, "Hf19–O76": 2.53, "Hf20–O80": 2.1, "Hf23–O215": 2.08, "Hf24–O77": 2.22, "Hf24–O161": 2.3, "Hf25–N226": 2.56, "Hf35–O120": 2.21, "Hf36–O179": 1.95, "Hf36–N226": 2.8, "Hf37–O186": 2.55, "Hf40–O98": 2.26, "Hf40–O164": 2.35, "Hf40–O209": 2.19, "O114–N226": 1.23, "O162–H227": 0.97}, "broken_bonds_angstrom": {"Hf1–O79": 3.22, "Hf3–O114": 3.37, "Hf6–O80": 3.42, "Hf9–O204": 3.0, "Hf10–O179": 3.3, "Hf10–O215": 3.43, "Hf17–O78": 3.46, "Hf25–O114": 3.36, "Hf28–O89": 3.05, "Hf35–O43": 3.27, "Hf36–O114": 3.2, "Hf36–O162": 4.29, "Hf40–O207": 4.2}}, {"eV_higher": 0.62, "net_spin_moment_mu_B": 0, "new_bonds_angstrom": {"Hf3–O107": 2.45, "Hf6–O79": 2.13, "Hf6–O180": 2.77, "Hf8–O71": 2.74, "Hf8–N226": 2.33, "Hf10–O210": 2.04, "Hf10–O219": 2.11, "Hf14–O171": 2.24, "Hf17–O91": 2.17, "Hf20–O80": 2.16, "Hf20–N226": 2.27, "Hf23–O215": 2.09, "Hf24–O77": 2.18, "Hf24–O161": 2.27, "Hf35–O120": 2.14, "Hf36–O179": 1.95, "Hf37–O186": 2.49, "Hf38–O73": 2.48, "Hf38–O103": 2.57, "Hf39–O105": 2.63, "Hf40–O98": 2.27, "Hf40–O164": 2.2, "Hf40–O209": 2.19, "O114–N226": 1.2, "O162–H227": 0.97}, "broken_bonds_angstrom": {"Hf1–O79": 3.18, "Hf3–O114": 5.28, "Hf6–O80": 3.52, "Hf8–O220": 3.75, "Hf10–O179": 3.59, "Hf10–O215": 3.22, "Hf11–O69": 3.05, "Hf17–O78": 4.98, "Hf20–O50": 3.36, "Hf25–O114": 5.56, "Hf28–O89": 3.05, "Hf35–O43": 3.3, "Hf36–O114": 5.02, "Hf36–O162": 4.49, "Hf40–O114": 4.15, "Hf40–O207": 4.09}}, {"eV_higher": 0.77, "net_spin_moment_mu_B": 0, "new_bonds_angstrom": {"Hf3–N226": 2.27, "Hf6–O79": 2.12, "Hf8–O71": 2.56, "Hf9–O64": 2.48, "Hf9–O100": 2.66, "Hf10–O210": 2.11, "Hf10–O219": 2.05, "Hf14–O171": 2.22, "Hf19–O76": 2.65, "Hf20–O80": 2.1, "Hf23–O215": 2.08, "Hf24–O77": 2.21, "Hf24–O161": 2.3, "Hf25–N226": 2.31, "Hf35–O120": 2.2, "Hf36–O179": 1.94, "Hf37–O186": 2.52, "Hf38–O73": 2.81, "Hf39–O105": 2.66, "Hf40–O98": 2.28, "Hf40–O164": 2.31, "Hf40–O209": 2.19, "O114–N226": 1.21, "O162–H227": 0.97}, "broken_bonds_angstrom": {"Hf1–O79": 3.23, "Hf3–O114": 3.24, "Hf6–O80": 3.42, "Hf9–O204": 3.01, "Hf10–O179": 3.45, "Hf10–O215": 3.46, "Hf17–O78": 3.41, "Hf25–O114": 3.21, "Hf28–O89": 3.08, "Hf35–O43": 3.24, "Hf36–O114": 3.33, "Hf36–O162": 4.36, "Hf38–O109": 2.87, "Hf40–O207": 4.17}}, {"eV_higher": 0.87, "net_spin_moment_mu_B": 0, "new_bonds_angstrom": {"Hf6–O79": 2.12, "Hf8–O71": 2.53, "Hf9–O64": 2.53, "Hf9–O100": 2.69, "Hf10–O210": 2.1, "Hf10–O219": 2.06, "Hf14–O171": 2.23, "Hf19–O76": 2.59, "Hf20–O80": 2.11, "Hf23–O215": 2.09, "Hf24–O77": 2.21, "Hf24–O161": 2.29, "Hf35–O120": 2.22, "Hf36–O179": 1.94, "Hf37–O186": 2.55, "Hf39–O105": 2.7, "Hf40–O98": 2.29, "Hf40–O164": 2.37, "Hf40–O209": 2.17, "Hf40–N226": 2.21, "O114–N226": 1.25, "O162–H227": 0.97}, "broken_bonds_angstrom": {"Hf1–O79": 3.24, "Hf6–O80": 3.39, "Hf9–O204": 2.99, "Hf10–O179": 3.44, "Hf10–O215": 3.45, "Hf17–O78": 3.49, "Hf28–O89": 3.05, "Hf35–O43": 3.26, "Hf36–O114": 3.15, "Hf36–O162": 4.41, "Hf40–O114": 3.03, "Hf40–O207": 4.13}}, {"eV_higher": 0.92, "net_spin_moment_mu_B": 0, "new_bonds_angstrom": {"Hf6–O79": 2.13, "Hf8–O71": 2.55, "Hf9–O64": 2.41, "Hf9–O100": 2.54, "Hf10–O210": 2.16, "Hf10–O219": 2.06, "Hf14–O171": 2.22, "Hf19–O76": 2.8, "Hf20–O80": 2.1, "Hf23–O215": 2.07, "Hf24–O77": 2.27, "Hf24–O161": 2.41, "Hf35–O120": 2.25, "Hf36–O88": 2.42, "Hf36–O179": 2.04, "Hf37–O186": 2.58, "Hf40–O98": 2.28, "Hf40–O164": 2.36, "Hf40–O209": 2.2, "Hf40–N226": 2.25, "O114–N226": 1.24, "O162–H227": 1.02}, "broken_bonds_angstrom": {"Hf1–O79": 3.19, "Hf6–O80": 3.44, "Hf7–O219": 3.12, "Hf9–O204": 3.05, "Hf10–O215": 3.41, "Hf17–O78": 3.33, "Hf28–O89": 3.07, "Hf35–O43": 3.13, "Hf36–O114": 3.29, "Hf36–O162": 3.9, "Hf40–O114": 3.06, "Hf40–O207": 3.75}}, {"eV_higher": 1.27, "net_spin_moment_mu_B": 0, "new_bonds_angstrom": {"Hf6–O79": 2.12, "Hf8–O71": 2.71, "Hf9–O100": 2.65, "Hf10–O210": 2.09, "Hf10–O219": 2.19, "Hf14–O171": 2.36, "Hf20–O80": 2.11, "Hf20–N226": 2.52, "Hf23–O215": 2.1, "Hf24–O77": 2.51, "Hf35–O120": 2.27, "Hf36–O88": 2.37, "Hf36–O179": 1.97, "Hf37–O186": 2.56, "Hf38–O73": 2.7, "Hf38–O103": 2.68, "Hf39–O105": 2.4, "Hf40–O209": 2.23, "Hf40–N226": 2.29, "O50–N226": 1.25, "O91–H227": 0.97}, "broken_bonds_angstrom": {"Hf1–O79": 3.2, "Hf6–O80": 3.1, "Hf9–O204": 3.07, "Hf10–O215": 3.21, "Hf11–O69": 3.4, "Hf17–O78": 3.17, "Hf20–O50": 3.23, "Hf24–O195": 3.09, "Hf28–O89": 3.21, "Hf35–O43": 3.19, "Hf36–O114": 3.43, "Hf36–O162": 3.7, "Hf38–O109": 2.87}}, {"eV_higher": 1.55, "net_spin_moment_mu_B": 0, "new_bonds_angstrom": {"Hf6–O79": 2.18, "Hf9–O100": 2.79, "Hf14–O171": 2.34, "Hf20–O80": 2.17, "Hf24–N226": 2.35, "Hf35–O120": 2.3, "Hf37–O186": 2.54, "Hf38–O73": 2.65, "Hf38–O103": 2.61, "Hf39–O105": 2.39, "Hf40–O209": 2.15, "Hf40–N226": 2.21, "O50–N226": 1.37, "O91–H227": 0.98, "O114–N226": 1.65}, "broken_bonds_angstrom": {"Hf1–O79": 3.03, "Hf6–O80": 3.0, "Hf9–O204": 3.07, "Hf11–O69": 3.45, "Hf17–O78": 3.41, "Hf20–O91": 3.11, "Hf24–O195": 3.42, "Hf25–O114": 2.88, "Hf28–O89": 3.14, "Hf34–O50": 2.84, "Hf35–O43": 3.2, "Hf38–O109": 2.88}}, {"eV_higher": 1.95, "net_spin_moment_mu_B": 0, "new_bonds_angstrom": {"Hf6–O79": 2.24, "Hf9–O64": 2.73, "Hf9–O100": 2.6, "Hf10–O210": 2.51, "Hf14–O171": 2.38, "Hf20–O80": 2.13, "Hf24–N226": 2.31, "Hf35–O120": 2.28, "Hf36–O88": 2.41, "Hf36–O179": 2.09, "Hf37–O186": 2.54, "Hf38–O73": 2.51, "Hf38–O103": 2.41, "Hf39–O105": 2.39, "Hf40–O209": 2.23, "Hf40–N226": 2.18, "O91–H227": 0.97, "O114–N226": 1.26}, "broken_bonds_angstrom": {"Hf1–O79": 3.02, "Hf6–O80": 3.09, "Hf9–O204": 3.15, "Hf11–O69": 3.48, "Hf17–O78": 3.48, "Hf20–O50": 3.32, "Hf20–O91": 3.06, "Hf24–O195": 3.42, "Hf25–O114": 2.93, "Hf28–O89": 3.16, "Hf35–O43": 3.17, "Hf36–O114": 3.43, "Hf36–O162": 3.16, "Hf38–O109": 3.12}}, {"eV_higher": 1.98, "net_spin_moment_mu_B": 0, "new_bonds_angstrom": {"Hf6–O79": 2.24, "Hf9–O64": 2.78, "Hf9–O100": 2.63, "Hf10–O210": 2.5, "Hf14–O171": 2.4, "Hf20–O80": 2.13, "Hf24–N226": 2.38, "Hf35–O120": 2.29, "Hf36–O88": 2.41, "Hf36–O179": 2.1, "Hf37–O186": 2.55, "Hf38–O73": 2.51, "Hf38–O103": 2.42, "Hf39–O105": 2.38, "Hf40–O209": 2.21, "Hf40–N226": 2.19, "O91–H227": 0.97, "O114–N226": 1.26}, "broken_bonds_angstrom": {"Hf1–O79": 3.01, "Hf6–O80": 3.06, "Hf9–O204": 3.12, "Hf11–O69": 3.49, "Hf17–O78": 3.4, "Hf20–O50": 3.39, "Hf20–O91": 3.1, "Hf24–O195": 3.44, "Hf28–O89": 3.15, "Hf35–O43": 3.17, "Hf36–O114": 3.49, "Hf36–O162": 3.09, "Hf38–O109": 3.09}}, {"eV_higher": 2.25, "net_spin_moment_mu_B": 0, "new_bonds_angstrom": {"Hf6–O79": 2.15, "Hf9–O100": 2.79, "Hf10–O210": 2.03, "Hf10–O219": 2.23, "Hf12–O74": 2.79, "Hf14–O171": 2.34, "Hf20–O80": 2.12, "Hf23–O215": 2.09, "Hf24–O77": 2.15, "Hf24–O161": 2.3, "Hf35–O120": 2.27, "Hf36–O88": 2.3, "Hf36–O179": 2.02, "Hf39–O105": 2.38, "Hf40–N226": 2.13, "O91–H227": 0.97, "O162–N226": 1.24}, "broken_bonds_angstrom": {"Hf1–O79": 3.19, "Hf6–O80": 3.26, "Hf9–O204": 3.15, "Hf10–O215": 3.26, "Hf11–O69": 3.16, "Hf12–O194": 3.06, "Hf17–O78": 3.14, "Hf28–O89": 3.19, "Hf35–O43": 3.19, "Hf36–O114": 3.3, "Hf36–O162": 3.99}}, {"eV_higher": 3.3, "net_spin_moment_mu_B": 0, "new_bonds_angstrom": {"Hf14–O171": 2.49, "Hf24–N226": 2.5, "Hf39–O105": 2.43, "Hf40–O209": 2.16, "Hf40–N226": 2.25, "O49–H227": 0.98, "O50–N226": 1.43, "O114–N226": 1.57}, "broken_bonds_angstrom": {"Hf3–O114": 2.89, "Hf9–O204": 2.84, "Hf11–O69": 3.11, "Hf17–O78": 3.25, "Hf28–O89": 3.11, "Hf35–O43": 3.02}}]}, "charge +3": {"r²SCAN": [{"eV_higher": 0.48, "net_spin_moment_mu_B": 1, "new_bonds_angstrom": {"Hf3–N226": 2.15, "Hf6–O79": 2.12, "Hf8–O71": 2.67, "Hf9–O64": 2.44, "Hf9–O100": 2.65, "Hf10–O210": 2.11, "Hf10–O219": 2.08, "Hf14–O171": 2.22, "Hf19–O76": 2.8, "Hf20–O80": 2.09, "Hf23–O215": 2.08, "Hf24–O77": 2.2, "Hf24–O161": 2.31, "Hf25–N226": 2.24, "Hf35–O120": 2.17, "Hf36–O179": 1.96, "Hf36–N226": 2.82, "Hf37–O186": 2.61, "Hf40–O98": 2.39, "Hf40–O164": 2.48, "Hf40–O209": 2.25, "O114–N226": 1.31, "O162–H227": 0.97}, "broken_bonds_angstrom": {"Hf1–O79": 3.24, "Hf3–O114": 3.19, "Hf6–O80": 3.44, "Hf9–O204": 3.02, "Hf10–O179": 3.32, "Hf10–O215": 3.45, "Hf17–O78": 3.35, "Hf25–O114": 3.18, "Hf28–O89": 2.97, "Hf35–O43": 3.25, "Hf36–O114": 3.08, "Hf36–O162": 4.34, "Hf40–O207": 4.09}}, {"eV_higher": 0.58, "net_spin_moment_mu_B": 1, "new_bonds_angstrom": {"Hf3–N226": 2.29, "Hf6–O79": 2.11, "Hf8–O71": 2.58, "Hf9–O64": 2.37, "Hf9–O100": 2.55, "Hf10–O210": 2.13, "Hf10–O219": 2.06, "Hf14–O171": 2.2, "Hf19–O76": 2.67, "Hf20–O80": 2.08, "Hf23–O215": 2.07, "Hf24–O77": 2.2, "Hf24–O161": 2.32, "Hf25–N226": 2.47, "Hf35–O120": 2.16, "Hf36–O179": 2.01, "Hf37–O186": 2.62, "Hf40–O98": 2.26, "Hf40–O164": 2.67, "Hf40–O209": 2.24, "Hf40–N226": 2.31, "O114–N226": 1.35, "O162–H227": 0.97}, "broken_bonds_angstrom": {"Hf1–O79": 3.26, "Hf6–O80": 3.39, "Hf7–O219": 2.91, "Hf9–O204": 3.06, "Hf10–O179": 2.98, "Hf10–O215": 3.47, "Hf17–O78": 3.35, "Hf25–O114": 3.13, "Hf28–O89": 3.01, "Hf35–O43": 3.23, "Hf36–O162": 4.02, "Hf40–O114": 3.4, "Hf40–O207": 3.91}}, {"eV_higher": 0.65, "net_spin_moment_mu_B": 1, "new_bonds_angstrom": {"Hf3–N226": 2.17, "Hf6–O79": 2.12, "Hf8–O71": 2.6, "Hf9–O64": 2.4, "Hf9–O100": 2.64, "Hf10–O210": 2.12, "Hf10–O219": 2.06, "Hf14–O171": 2.23, "Hf19–O76": 2.72, "Hf20–O80": 2.07, "Hf23–O215": 2.07, "Hf24–O77": 2.23, "Hf24–O161": 2.36, "Hf25–N226": 2.25, "Hf35–O120": 2.18, "Hf36–O179": 1.95, "Hf37–O186": 2.61, "Hf40–O98": 2.38, "Hf40–O164": 2.44, "Hf40–O209": 2.23, "O114–N226": 1.32, "O162–H227": 0.98}, "broken_bonds_angstrom": {"Hf1–O79": 3.23, "Hf3–O114": 3.2, "Hf6–O80": 3.46, "Hf9–O204": 3.02, "Hf10–O179": 3.13, "Hf10–O215": 3.44, "Hf17–O78": 3.3, "Hf25–O114": 3.2, "Hf28–O89": 2.98, "Hf35–O43": 3.24, "Hf36–O114": 3.25, "Hf36–O162": 3.95, "Hf40–O207": 4.03}}, {"eV_higher": 0.75, "net_spin_moment_mu_B": 1, "new_bonds_angstrom": {"Hf6–O79": 2.19, "Hf8–O71": 2.66, "Hf9–O100": 2.66, "Hf10–O78": 2.44, "Hf10–O210": 2.15, "Hf10–O219": 2.12, "Hf14–O171": 2.4, "Hf20–O80": 2.19, "Hf20–N226": 2.3, "Hf23–O215": 2.29, "Hf35–O120": 2.21, "Hf36–O88": 2.43, "Hf36–O179": 1.95, "Hf39–O105": 2.63, "Hf40–O209": 2.36, "Hf40–N226": 2.22, "O50–N226": 1.37, "O91–H227": 0.97}, "broken_bonds_angstrom": {"Hf1–O79": 3.03, "Hf6–O80": 3.05, "Hf9–O204": 3.02, "Hf10–O91": 3.44, "Hf10–O179": 3.12, "Hf11–O69": 3.09, "Hf17–O78": 3.13, "Hf20–O50": 3.1, "Hf24–O195": 3.6, "Hf28–O89": 3.05, "Hf35–O43": 3.27, "Hf36–O114": 3.42, "Hf36–O162": 3.38}}, {"eV_higher": 0.79, "net_spin_moment_mu_B": 1, "new_bonds_angstrom": {"Hf6–O79": 2.17, "Hf9–O100": 2.7, "Hf14–O171": 2.46, "Hf20–O80": 2.15, "Hf20–N226": 2.34, "Hf35–O120": 2.4, "Hf39–O105": 2.47, "Hf40–O209": 2.08, "O50–N226": 1.34, "N226–H227": 1.03}, "broken_bonds_angstrom": {"Hf1–O79": 3.11, "Hf3–O114": 3.07, "Hf6–O80": 3.61, "Hf9–O204": 3.06, "Hf10–O220": 2.93, "Hf11–O69": 3.25, "Hf17–O78": 3.43, "Hf20–O50": 3.07, "Hf28–O89": 3.08, "Hf35–O43": 3.13}}, {"eV_higher": 0.84, "net_spin_moment_mu_B": 1, "new_bonds_angstrom": {"Hf6–O79": 2.14, "Hf8–O71": 2.72, "Hf9–O100": 2.57, "Hf10–O210": 2.1, "Hf10–O219": 2.21, "Hf14–O171": 2.38, "Hf20–O80": 2.12, "Hf20–N226": 2.3, "Hf23–O215": 2.1, "Hf24–O77": 2.47, "Hf35–O120": 2.28, "Hf36–O88": 2.37, "Hf36–O179": 1.99, "Hf39–O105": 2.37, "Hf40–O209": 2.41, "Hf40–N226": 2.22, "O50–N226": 1.37, "O91–H227": 0.97}, "broken_bonds_angstrom": {"Hf1–O79": 3.18, "Hf6–O80": 3.06, "Hf9–O204": 3.1, "Hf10–O215": 3.19, "Hf11–O69": 3.34, "Hf17–O78": 3.11, "Hf20–O50": 3.11, "Hf24–O195": 2.98, "Hf28–O89": 3.2, "Hf35–O43": 3.18, "Hf36–O114": 3.31, "Hf36–O162": 3.7}}, {"eV_higher": 1.39, "net_spin_moment_mu_B": 1, "new_bonds_angstrom": {"Hf3–O107": 2.65, "Hf6–O79": 2.12, "Hf8–N226": 2.11, "Hf10–O210": 2.04, "Hf10–O219": 2.12, "Hf14–O171": 2.23, "Hf17–O91": 2.11, "Hf20–O80": 2.29, "Hf20–O114": 2.11, "Hf20–N226": 2.22, "Hf23–O215": 2.09, "Hf24–O77": 2.21, "Hf24–O114": 2.76, "Hf24–O161": 2.26, "Hf35–O120": 2.13, "Hf36–O78": 2.71, "Hf36–O179": 1.96, "Hf37–O186": 2.62, "Hf38–O73": 2.68, "Hf38–O103": 2.72, "Hf40–O98": 2.26, "Hf40–O164": 2.21, "Hf40–O209": 2.24, "O114–N226": 1.3, "O162–H227": 0.97}, "broken_bonds_angstrom": {"Hf1–O79": 3.19, "Hf3–O114": 4.16, "Hf6–O80": 3.23, "Hf8–O220": 3.79, "Hf10–O179": 3.6, "Hf10–O215": 3.2, "Hf17–O78": 4.99, "Hf20–O50": 3.21, "Hf25–O114": 5.78, "Hf28–O89": 2.89, "Hf35–O43": 3.32, "Hf36–O114": 5.38, "Hf36–O162": 4.46, "Hf40–O114": 4.18, "Hf40–O207": 4.13}}, {"eV_higher": 1.54, "net_spin_moment_mu_B": 1, "new_bonds_angstrom": {"Hf6–O79": 2.25, "Hf9–O64": 2.63, "Hf9–O100": 2.53, "Hf10–O210": 2.37, "Hf10–O219": 2.74, "Hf14–O171": 2.34, "Hf20–O80": 2.13, "Hf24–N226": 2.17, "Hf35–O120": 2.25, "Hf36–O88": 2.39, "Hf36–O179": 2.11, "Hf37–O186": 2.57, "Hf38–O73": 2.7, "Hf38–O103": 2.58, "Hf39–O105": 2.44, "Hf40–O209": 2.3, "Hf40–N226": 2.09, "O91–H227": 0.97, "O114–N226": 1.38}, "broken_bonds_angstrom": {"Hf1–O79": 3.06, "Hf6–O80": 3.2, "Hf9–O204": 3.17, "Hf11–O69": 3.23, "Hf17–O78": 3.49, "Hf24–O195": 3.51, "Hf25–O114": 3.05, "Hf28–O89": 3.15, "Hf35–O43": 3.21, "Hf36–O114": 3.17, "Hf36–O162": 3.49, "Hf38–O109": 2.95}}]}, "charge +2": {"r²SCAN": [{"eV_higher": 0.07, "net_spin_moment_mu_B": 0, "new_bonds_angstrom": {"Hf3–N226": 2.16, "Hf6–O79": 2.12, "Hf8–O71": 2.51, "Hf9–O64": 2.32, "Hf9–O100": 2.52, "Hf10–O210": 2.15, "Hf10–O219": 2.09, "Hf14–O171": 2.19, "Hf19–O76": 2.65, "Hf20–O80": 2.06, "Hf23–O215": 2.07, "Hf24–O77": 2.32, "Hf24–O161": 2.43, "Hf35–O120": 2.15, "Hf36–O179": 2.09, "Hf36–N226": 2.24, "Hf40–O98": 2.22, "Hf40–O164": 2.67, "Hf40–O209": 2.26, "O114–N226": 1.47, "N226–H227": 1.03}, "broken_bonds_angstrom": {"Hf1–O79": 3.25, "Hf6–O80": 3.41, "Hf7–O219": 3.01, "Hf9–O204": 3.04, "Hf10–O215": 3.46, "Hf17–O78": 3.33, "Hf28–O89": 2.95, "Hf35–O43": 3.21, "Hf36–O114": 3.17, "Hf36–O162": 3.88, "Hf40–O207": 3.87}}, {"eV_higher": 0.15, "net_spin_moment_mu_B": 0, "new_bonds_angstrom": {"Hf6–O79": 2.22, "Hf9–O100": 2.69, "Hf14–O171": 2.52, "Hf20–O80": 2.16, "Hf20–N226": 2.21, "Hf34–N226": 2.26, "Hf35–O120": 2.37, "Hf39–O105": 2.57, "Hf40–O209": 2.11, "O50–N226": 1.45, "N226–H227": 1.02}, "broken_bonds_angstrom": {"Hf1–O79": 3.15, "Hf3–O114": 2.99, "Hf6–O80": 3.69, "Hf9–O204": 2.99, "Hf17–O78": 3.36, "Hf20–O50": 3.13, "Hf28–O89": 3.0, "Hf35–O43": 3.15}}, {"eV_higher": 0.2, "net_spin_moment_mu_B": 0, "new_bonds_angstrom": {"Hf6–O79": 2.14, "Hf8–O71": 2.36, "Hf9–O64": 2.31, "Hf9–O100": 2.59, "Hf10–O210": 2.15, "Hf10–O219": 2.07, "Hf14–O171": 2.26, "Hf19–O76": 2.56, "Hf20–O80": 2.1, "Hf23–O215": 2.08, "Hf24–O77": 2.32, "Hf24–O161": 2.46, "Hf35–O120": 2.23, "Hf36–O179": 2.07, "Hf36–N226": 2.36, "Hf37–O186": 2.6, "Hf39–O105": 2.43, "Hf40–O209": 2.24, "Hf40–N226": 2.1, "O114–N226": 1.48, "N226–H227": 1.04}, "broken_bonds_angstrom": {"Hf1–O79": 3.24, "Hf6–O80": 3.4, "Hf7–O219": 2.92, "Hf9–O204": 3.14, "Hf10–O215": 3.4, "Hf11–O65": 3.05, "Hf17–O78": 3.3, "Hf28–O89": 3.13, "Hf35–O43": 3.28, "Hf36–O114": 3.28, "Hf36–O162": 3.9, "Hf40–O207": 3.64}}, {"eV_higher": 0.43, "net_spin_moment_mu_B": 0, "new_bonds_angstrom": {"Hf8–O71": 2.78, "Hf9–O100": 2.78, "Hf14–O171": 2.49, "Hf20–N226": 2.42, "Hf24–N226": 2.43, "Hf35–O120": 2.68, "Hf39–O105": 2.45, "Hf40–O209": 2.2, "O44–Si136": 1.95, "O50–N226": 1.49, "N226–H227": 1.02}, "broken_bonds_angstrom": {"Hf9–O204": 2.84, "Hf11–O69": 2.88, "Hf28–O89": 3.1, "Hf35–O43": 2.93}}, {"eV_higher": 1.25, "net_spin_moment_mu_B": 0, "new_bonds_angstrom": {"Hf6–O79": 2.28, "Hf9–O100": 2.48, "Hf14–O50": 2.17, "Hf20–O80": 2.3, "Hf20–N226": 2.58, "Hf24–N226": 2.16, "Hf38–O103": 2.79, "Hf39–O105": 2.31, "Hf40–O209": 2.49, "Hf40–N226": 2.17, "O91–H227": 0.98, "O114–N226": 1.57}, "broken_bonds_angstrom": {"Hf1–O79": 2.9, "Hf9–O204": 3.2, "Hf11–O69": 3.7, "Hf17–O78": 3.23, "Hf20–O50": 3.49, "Hf20–O91": 3.07, "Hf24–O195": 3.11, "Hf25–O114": 3.1, "Hf28–O89": 3.18, "Hf35–O43": 3.19, "Hf38–O109": 2.96}}, {"eV_higher": 1.61, "net_spin_moment_mu_B": 0, "new_bonds_angstrom": {"Hf20–N226": 2.44, "Hf24–N226": 2.12, "Hf39–O105": 2.5, "Hf40–N226": 2.11, "O72–H227": 0.98, "O114–N226": 1.53}, "broken_bonds_angstrom": {"Hf11–O69": 2.94, "Hf17–O78": 2.96, "Hf28–O89": 3.07, "Hf33–O195": 2.86}}, {"eV_higher": 1.8, "net_spin_moment_mu_B": 0, "new_bonds_angstrom": {"Hf6–O79": 2.21, "Hf8–O71": 2.34, "Hf9–O64": 2.61, "Hf9–O100": 2.77, "Hf10–O78": 2.76, "Hf10–O210": 2.17, "Hf10–O219": 2.14, "Hf14–O171": 2.33, "Hf19–O76": 2.48, "Hf20–O80": 2.14, "Hf23–O215": 2.33, "Hf24–N226": 2.13, "Hf35–O120": 2.22, "Hf36–O88": 2.58, "Hf36–O179": 2.01, "Hf39–O105": 2.48, "Hf40–O209": 2.29, "Hf40–N226": 1.97, "O91–H227": 0.97, "O114–N226": 1.53}, "broken_bonds_angstrom": {"Hf1–O79": 3.06, "Hf6–O80": 3.21, "Hf9–O204": 3.07, "Hf10–O91": 3.41, "Hf10–O179": 2.88, "Hf11–O65": 3.12, "Hf17–O78": 3.33, "Hf24–O195": 3.89, "Hf28–O89": 3.1, "Hf35–O43": 3.35, "Hf36–O114": 3.6, "Hf36–O162": 3.45, "Hf40–O207": 3.43}}, {"eV_higher": 2.1, "net_spin_moment_mu_B": 0, "new_bonds_angstrom": {"Hf6–O79": 2.28, "Hf8–O71": 2.41, "Hf9–O100": 2.32, "Hf14–O50": 2.16, "Hf19–O76": 2.44, "Hf20–O80": 2.81, "Hf20–N226": 2.36, "Hf24–N226": 2.23, "Hf39–O105": 2.33, "Hf40–O209": 2.29, "Hf40–N226": 2.22, "O49–H227": 0.99, "O114–N226": 1.57}, "broken_bonds_angstrom": {"Hf1–O79": 2.9, "Hf5–O170": 2.87, "Hf6–O191": 2.97, "Hf9–O204": 3.14, "Hf11–O69": 3.43, "Hf17–O78": 3.33, "Hf20–O50": 3.41, "Hf25–O114": 3.06, "Hf28–O89": 3.18, "Hf35–O43": 3.19}}]}, "charge +1": {"HSE06": [{"eV_higher": 0.07, "net_spin_moment_mu_B": 1, "new_bonds_angstrom": {"Hf20–N226": 2.56, "Hf24–N226": 2.23, "Hf40–N226": 2.18, "N226–H227": 1.02}, "broken_bonds_angstrom": {"Hf28–O89": 2.87}}], "r²SCAN": [{"eV_higher": 0.06, "net_spin_moment_mu_B": 1, "new_bonds_angstrom": {"Hf20–N226": 2.55, "Hf24–N226": 2.22, "Hf40–N226": 2.18, "N226–H227": 1.03}}, {"eV_higher": 0.39, "net_spin_moment_mu_B": 1, "new_bonds_angstrom": {"Hf9–O100": 2.55, "Hf14–O50": 2.2, "Hf20–O80": 2.75, "Hf20–N226": 2.21, "Hf24–N226": 2.14, "Hf39–O105": 2.33, "Hf40–N226": 2.15, "O91–H227": 0.97}, "broken_bonds_angstrom": {"Hf9–O204": 3.08, "Hf11–O69": 3.34, "Hf20–O50": 3.26, "Hf24–O195": 2.86, "Hf28–O89": 3.17, "Hf35–O43": 3.0}}, {"eV_higher": 0.64, "net_spin_moment_mu_B": 1, "new_bonds_angstrom": {"Hf20–N226": 2.23, "Hf24–N226": 2.07, "Hf40–N226": 2.09, "O72–H227": 0.97}}, {"eV_higher": 1.09, "net_spin_moment_mu_B": 1, "new_bonds_angstrom": {"Hf9–O100": 2.52, "Hf14–O50": 2.21, "Hf20–N226": 2.19, "Hf24–N226": 2.15, "Hf39–O105": 2.35, "Hf40–N226": 2.13, "O49–H227": 0.98}, "broken_bonds_angstrom": {"Hf9–O204": 3.04, "Hf11–O69": 3.22, "Hf20–O50": 3.25, "Hf28–O89": 3.15}}, {"eV_higher": 1.26, "net_spin_moment_mu_B": 1, "new_bonds_angstrom": {"Hf9–O100": 2.48, "Hf14–O50": 2.21, "Hf20–N226": 2.2, "Hf24–N226": 2.17, "Hf39–O105": 2.34, "Hf40–N226": 2.16, "O46–H227": 0.98}, "broken_bonds_angstrom": {"Hf9–O204": 3.06, "Hf11–O69": 3.26, "Hf17–O78": 2.87, "Hf20–O50": 3.3, "Hf28–O89": 3.14}}, {"eV_higher": 1.74, "net_spin_moment_mu_B": 1, "new_bonds_angstrom": {"Hf9–O100": 2.77, "Hf14–O50": 2.21, "Hf20–N226": 2.18, "Hf24–N226": 2.14, "Hf39–O105": 2.4, "Hf40–N226": 2.13, "O49–H227": 0.97, "Si125–O164": 1.82}, "broken_bonds_angstrom": {"Hf9–O204": 2.91, "Hf11–O69": 3.17, "Hf20–O50": 3.17, "Hf28–O89": 3.11, "O49–Si125": 3.05}}, {"eV_higher": 2.57, "net_spin_moment_mu_B": 1, "new_bonds_angstrom": {"Hf6–O79": 2.27, "Hf14–O171": 2.54, "Hf20–O80": 2.19, "Hf20–N226": 2.2, "Hf34–N226": 2.27, "Hf35–O120": 2.34, "Hf40–O209": 2.12, "O50–N226": 1.45, "N226–H227": 1.02}, "broken_bonds_angstrom": {"Hf1–O79": 3.16, "Hf3–O114": 3.08, "Hf6–O80": 3.81, "Hf10–O220": 2.93, "Hf17–O78": 3.33, "Hf20–O50": 3.11, "Hf35–O43": 3.14}}]}, "charge 0": {"HSE06": [{"eV_higher": 0.16, "net_spin_moment_mu_B": 0, "new_bonds_angstrom": {"Hf20–N226": 2.25, "Hf24–N226": 2.09, "Hf40–N226": 2.11, "N226–H227": 1.02}}], "r²SCAN": [{"eV_higher": 0.14, "net_spin_moment_mu_B": 0, "new_bonds_angstrom": {"Hf20–N226": 2.25, "Hf24–N226": 2.09, "Hf40–N226": 2.11, "N226–H227": 1.03}}, {"eV_higher": 1.04, "net_spin_moment_mu_B": 0, "new_bonds_angstrom": {"Hf9–O100": 2.49, "Hf14–O50": 2.18, "Hf20–N226": 2.05, "Hf24–N226": 2.05, "Hf39–O105": 2.3, "Hf40–N226": 2.03, "O91–H227": 0.97}, "broken_bonds_angstrom": {"Hf9–O204": 3.09, "Hf11–O69": 3.33, "Hf20–O50": 3.14, "Hf28–O89": 3.17}}, {"eV_higher": 1.09, "net_spin_moment_mu_B": 0, "new_bonds_angstrom": {"Hf20–N226": 2.09, "Hf24–N226": 1.97, "Hf40–N226": 2.0, "O72–H227": 0.97}}]}}, "run_times": ["r²SCAN relaxation in our DFT code, 81 runs (224 to 226 atoms): 104 to 1,966 s each on 16 vCPUs (AMD EPYC, AMD EPYC 9755, Intel Xeon, Intel Xeon 6975P-C).", "search of the defect's forms with the learned potential PET-MAD, 4 runs (224 to 226 atoms): 139 to 447 s each on 16 vCPUs (AMD EPYC, Intel Xeon).", "r²SCAN single point with a search for lower states in our DFT code, 12 runs (224 to 226 atoms): 203 to 1,646 s each on 16 vCPUs (AMD EPYC, Intel Xeon, Intel Xeon Platinum 8488C).", "r²SCAN rough single points on the proposed forms in our DFT code, 7 runs (224 to 226 atoms): 69 to 263 s each on 16 vCPUs (AMD EPYC, AMD EPYC 9755, Intel Xeon 6975P-C).", "relaxations with a learned potential, and not DFT, 18 runs (224 to 226 atoms): 7 to 28 s each on one shared H100.", "HSE06 relaxation in our DFT code, 7 runs (224 to 226 atoms): 633 to 1,639 s each on 16 vCPUs (AMD EPYC, Intel Xeon).", "HSE06 single point with a search for lower states in our DFT code (225 atoms): 48 s on one H200.", "HSE06 relaxation in our DFT code, 6 runs (224 to 226 atoms): 609 to 4,253 s each on 32 vCPUs (AMD EPYC, AMD EPYC 9755, Intel Xeon).", "HSE06 single point with a search for lower states in our DFT code, 7 runs (224 to 226 atoms): 857 to 2,502 s each on 32 vCPUs (AMD EPYC, AMD EPYC 9755, Intel Xeon).", "HISS single point with a search for lower states in our DFT code, 6 runs (224 to 226 atoms): 61 to 156 s each on one H100.", "HISS single point with a search for lower states in our DFT code (225 atoms): 75 s on one H200.", "TASK single point with a search for lower states in our DFT code, 6 runs (224 to 226 atoms): 15 to 28 s each on one H100.", "TASK single point with a search for lower states in our DFT code, 5 runs (225 to 226 atoms): 191 to 351 s each on 16 vCPUs (AMD EPYC).", "r²SCAN relaxation in our DFT code, 16 runs (225 to 226 atoms): 14 to 30 s each on one H100.", "r²SCAN single point with a search for lower states in our DFT code, 3 runs (226 atoms): 16 to 29 s each on one H100.", "HSE06 relaxation in our DFT code, 5 runs (226 atoms): 27 to 53 s each on one H100.", "HSE06 single point with a search for lower states in our DFT code, 3 runs (226 atoms): 49 to 124 s each on one H100.", "HISS single point with a search for lower states in our DFT code, 4 runs (226 atoms): 802 to 1,171 s each on 32 vCPUs (AMD EPYC, Intel Xeon).", "r²SCAN displacements of hydrogen in our DFT code (226 atoms): 338 s on 16 vCPUs (Intel Xeon)."]}